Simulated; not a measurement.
{"formula": "Ti4MnPd", "space_group": "P4/mmm", "property": "magnetic ground state among collinear orders", "method": {"name": "r²SCAN", "program": "dft", "known_error": "On metals of V to Ni other than oxides and halides in our tests, it told rightly whether a magnet has a net moment or is an antiferromagnet in 82 of 96, made strong magnets' net moments 14% too large on average, and gave moments to 13 of 22 that have no magnetic order. Its competing phases and elements may have used any of our builds. Put on one zero, their energies agreed within 0.13 meV per atom in nine of ten, but about one magnetic run in fifty ended in another state."}, "notes": ["The moments are spins alone, and a site's is that within a sphere whose radius is about 0.4 of its atom's shortest bond.", "A label such as Ti1 counts that element's sites, in the structure's order.", "Plain r²SCAN's moments in the antiferromagnetic metals that we tested were about right where the measured ones are large, but 1 to 2 μB too high where those are about 2 μB or less. Plain r²SCAN also gives moments, small or large, to many metals that have no magnetic order."], "caution": "Some of these results are doubtful; see the notes after them.", "values": {"magnetic_order": "antiferromagnetic", "kind_of_order_is_decided_in_this_method": true, "net_moment_μB_per_formula_unit": 0.0, "site_moments_μB": {"Ti1": [0.16, -0.16], "Ti2": [0.5, -0.5], "Mn": [2.79, -2.79]}, "list_of_orders": [{"order": "the ground state's order (spins opposed in none of the Mn–Mn pairs at 3.12 Å and all at 9.61 Å)", "energy_meV_per_magnetic_atom": -9.9}, {"order": "parallel spins", "energy_meV_per_magnetic_atom": 0}, {"order": "spins opposed in half of the Mn–Mn pairs at 3.12 Å and all at 9.61 Å", "energy_meV_per_magnetic_atom": 83}, {"order": "spins opposed in all of the Mn–Mn pairs at 3.12 Å and none at 9.61 Å", "energy_meV_per_magnetic_atom": 118}]}, "structure": {"cell": {"a": 3.124, "c": 9.611}, "sites": [["Ti", "2g", 0, 0, 0.3321], ["Ti", "2h", 0.5, 0.5, 0.1542], ["Mn", "1a", 0, 0, 0], ["Pd", "1d", 0.5, 0.5, 0.5]], "relaxed_in": "r²SCAN", "starting_structure": "a calculated one from the Alexandria database"}, "ground_state": {"method": "r²SCAN", "program": "dft", "energy_above_hull_meV_per_atom": 45}, "notes_on_the_results": {"notes": ["By their coarse meshes of k-points, the list's energies can be several meV off.", "Spins are parallel out to 9.37 Å, and opposed in all of the Mn–Mn pairs at 9.61 Å and in none at 9.88 Å. The spins form alternating (001) layers, 9.6 Å apart.", "This is the lowest state found from 18 collinear starts. The list's distances and energies, per Mn, are from rougher runs with fewer k-points, on one structure close to the final one. With the two compared states relaxed and with the full k-points, this state lies 9.4 meV per Mn below parallel spins."]}}